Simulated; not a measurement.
{"formula": "As2Se3", "space_group": "P-1", "property": "point defect", "of": {"defect": "P on Se's site", "site": ["Se", "2i", 0.2316, 0.3792, 0.2438]}, "method": {"name": "HSE06 supercell at one k-point, with the atoms held where r²SCAN+rVV10 left them after a search in PBEsol, and corrected for its size", "program": "VASP 6.6.1, with our DFT code for the band gap and the permittivities, and pydefect 0.10.1 for the correction"}, "notes": ["Charges from +1 to −1 were calculated, in a supercell of 60 atoms whose images lie 11.0 Å apart. There, at one mean-value k-point, away from Γ, VASP relaxed twelve defect structures with PBEsol, and then, with r²SCAN+rVV10, the best at each charge that the defect held. A relaxation stops, often at its first step in the second functional, once it is predicted to gain under 4 meV more in the first or 8 meV in the second, and that gain is counted. One that runs out of steps may have up to 50 meV left. The size correction (after Kumagai and Oba) uses a static permittivity of 7.2 to 10.2 by axis. Of three sites it is on the one that is lowest at a charge of −1, by 0.09 and 0.11 eV in PBEsol. Its other charges were started only there, and on another site its levels may differ. Of the six sites that Se has, only three were calculated.", "Only the nearest neighbours are listed, so longer bonds may be left out.", "The remaining notes are on the crystal's structure and ground state.", "The gap in r²SCAN+rVV10 is typically 20 to 30% too narrow, by our tests."], "structure": {"cell": {"a": 6.063, "b": 9.103, "c": 10.547, "alpha": 102.12, "beta": 102.63, "gamma": 89.73}, "sites": [["As", "2i", 0.0573, 0.1292, 0.1643], ["As", "2i", 0.1786, 0.8173, 0.3373], ["As", "2i", 0.3925, 0.6878, 0.6667], ["As", "2i", 0.3942, 0.3701, 0.8275], ["Se", "2i", 0.0545, 0.2848, 0.8804], ["Se", "2i", 0.0854, 0.0779, 0.3829], ["Se", "2i", 0.2316, 0.3792, 0.2438], ["Se", "2i", 0.2604, 0.4275, 0.6104], ["Se", "2i", 0.3219, 0.7824, 0.8853], ["Se", "2i", 0.4955, 0.881, 0.2551]], "relaxed_in": "r²SCAN+rVV10", "starting_structure": "a guess, made by putting other elements into another crystal's structure, and relaxing or resizing it with learned potentials"}, "values": {"host_band_gap_eV": 1.9, "stable_charges": [1, 0, -1], "transition_levels": [{"charges": "+1/0", "above_valence_band_eV": 0.49, "below_conduction_band_eV": 1.41}, {"charges": "0/-1", "above_valence_band_eV": 1.01, "below_conduction_band_eV": 0.89}]}, "ground_state": {"method": "r²SCAN+rVV10", "program": "our DFT code", "energy_above_hull_meV_per_atom": 21, "magnetic_order": "none"}, "notes_on_the_results": {"notes": ["VASP then ran HSE06 on four of the defect's structures and on the perfect cell, with the atoms held. Those are the states that were stable in r²SCAN or might become so, and the hybrid hasn't tested any other charge. The valence-band top is the perfect cell's highest level, moved by r²SCAN's step from its k-point to the true top, and the gap of 1.9 eV is HSE06's by our DFT code.", "As the Fermi level rises through the gap, the defect's charge goes from +1 to 0, then −1. (+1/0) lies 0.49 eV above the valence-band top and 1.41 eV below the conduction-band bottom. (0/−1) lies 1.01 eV above the valence-band top and 0.89 eV below the conduction-band bottom.", "Counting from the valence-band top, the study from r²SCAN+rVV10's energies, in the same gap, has (+1/0) at 0.45 eV; (0/−1) at 0.85 eV.", "At a charge of −1, it has 2 As at 2.30 Å, where Se had 2 As at 2.41 Å, and lies 0.4 Å off the site. At a charge of 0, with one unpaired electron and 54% of the atoms' spin on one As, it has 2 As at 2.36 Å and 1 Se at 2.37 Å, where Se had 2 As at 2.41 Å, and lies 0.8 Å off the site. At a charge of +1, it has 1 Se at 2.36 Å and 2 As at 2.37 Å, where Se had 2 As at 2.41 Å, and lies 1.0 Å off the site.", "The remaining notes are on the crystal's structure and ground state.", "The crystal lies 21 meV per atom above another structure of this formula, a measured one (COD 9011471) in space group P2_1/c."], "on_the_method": {"known_error": "Only two deep acceptors' levels were checked, which were 0.06 and 0.13 eV deeper than measured."}}, "run_times": {"this_property": ["Our DFT code, r²SCAN single point (20 atoms, 24 k-points): 25 s on 4 vCPUs (AMD EPYC).", "Our DFT code, r²SCAN single point (20 atoms, 72 k-points): 20 s on 16 vCPUs (AMD EPYC).", "Our DFT code, r²SCAN single point with band energies, 3 runs (20 atoms, 24 k-points): from 15 s (bands at 15 k-points) to 26 s (bands at 84 k-points) on 16 vCPUs (AMD EPYC), summing to 61 s.", "Our DFT code, HSE06 single point with band energies (20 atoms, 30 k-points, bands at 4 k-points): 6.8 min on 32 vCPUs (Intel Xeon).", "Our DFT code, r²SCAN single point with band energies (20 atoms, 45 k-points, bands at 4 k-points): 17 s on 16 vCPUs (Intel Xeon).", "Our DFT code, r²SCAN DFPT Γ-point phonons, permittivity and Born charges with their ground state (20 atoms, 36 k-points, further k-points of its own for the field's response): 4.5 min on 16 vCPUs (Intel Xeon).", "pydefect, finite-size charge corrections, 17 runs: 2 to 3 s each on 4 vCPUs (AMD EPYC), summing to 40 s.", "Its runs, timed or not, include those on the perfect crystal, and the semilocal search for the defect's structures."]}}